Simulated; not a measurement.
{"fragment": "SiBr3", "formula": "SiBr3", "face": "hexagonal MoSi₂(10-11)", "about": "Part of a network of reactions for the thermal atomic layer deposition of MoSi2 on itself. The slab was cut from the crystal at rev-vdW-DF2's lattice (a = 4.612, c = 6.600 Å), and is 6.8 Å thick, with its lowest 45% of atoms held and Si outermost. In rev-vdW-DF2 it had the lowest surface energy, by only 0.7%, of 24 endings of 6 low-index faces that aren't polar, each in its smallest cell, at chemical potentials midway between those of the film's equilibria with its two neighbouring solids. In rev-vdW-DF2's tests of this slab with Cl, CO and an adatom, a finer k-mesh than the energies' moved an energy of adsorption by up to 0.02 eV (1.5%), a wider cell (where the site was the same) by 0.02 eV (1.3%), and more held layers by 0.03 eV (2.0%), where the percentages are of those energies' mean size. The solid MoSi2 of a cycle's reactions is the usual form, against which this one's static energy is +0.028 eV an atom in rev-vdW-DF2. The film is taken to be this form of the crystal, though it may grow in another, or be amorphous.", "method": "Plane-wave PAW DFT. rev-vdW-DF2 made the structures and vibrations, from starts that learned potentials proposed, and r²SCAN+rVV10, optB88-vdW and RPBE are single points on those structures. optB88-vdW is close kin to rev-vdW-DF2, so their agreement shows little, and RPBE has no dispersion, so it binds large fragments too weakly. A star marks what is adsorbed. Each fragment is alone in its cell on a clean face, where a film that grows is crowded and rough. Energies are electronic, with no zero-point energy unless they say so. The slab is Mo18Si42, with its lowest 27 atoms held, in a cell of 1.07 nm² by 22.5 Å, with a dipole correction. Its k-mesh is 2×2 shifted for structures and 3×3 for energies, which are extrapolated from a Gaussian smearing of 0.2 eV. Each energy had a search for lower electronic states. rev-vdW-DF2's also tested for a magnet, and the other methods have spin only where it found one. Free molecules and solids were relaxed in rev-vdW-DF2 too, in cells and meshes of their own, and each method has one cutoff for them and the slab. Atoms count as bonded within 1.22 times the sum of their covalent radii plus 0.1 Å, and hollows of different stacking aren't told apart. Wavenumbers are with the slab held still, so by the reduced mass the stretch of a bond to one of its atoms is too low, by up to about half where that atom is much the lighter.", "search": "The learned potential PET-MAD relaxed 112 starts, which were made by docking it at random sites. It then tried 64 changes to the lowest. Another learned potential relaxed 144 more starts. DFT relaxed 5 of the proposed structures.", "known_errors": ["Against 9 binding energies of H, O and small molecules on Ru, Rh and Ir, derived from measurements, the mean absolute error was 0.33 eV (29% of the mean size) in rev-vdW-DF2, 0.49 (43%) in r²SCAN+rVV10, 0.33 (29%) in optB88-vdW and 0.29 (25%) in RPBE. In rev-vdW-DF2, all of them were too strong. RPBE's error is mostly that of NH₃ and two alkanes, which it binds too weakly or not at all. In rev-vdW-DF2, 7 differences between them of over 0.2 eV (0.61 on average) were 25% off, and 100% had the right sign. So rev-vdW-DF2 missed our pass mark (0.2 eV and 25%, with differences under 50% off and 85% right in sign). Trends between faces are barely tested. No measured case had a halogen, a precursor or a large ligand, or was on Mo or a compound.", "A random 75 early fragments were searched again, about three times as hard and from another seed. In rev-vdW-DF2 that found a state over 0.1 eV lower (3% of a mean formation energy) in 6 of them, by at most 0.8 eV. The larger ones among them had had about 50 to 65 starts on PET-MAD, where later ones have 112."], "first_starts_that_became_something_else_on_PET-MAD": {"SiBr2* + Br*": 37, "SiBr* + 2 Br*": 3}, "formation_energy_eV": {"reaction": "3 HBr(g) + SiH4(g) → SiBr3* + 3.5 H2(g)", "rev-vdW-DF2": -3.18, "r²SCAN+rVV10": -3.32, "optB88-vdW": -3.29, "RPBE": -1.76, "range": "1.56 eV, 54% of their mean size (0.14 eV without RPBE)", "signs": "agree"}, "in_rev-vdW-DF2": {"bonded": "Si to 1 Si; Br to 1 Mo and 1 Si", "bonds_to_the_slab_Å": {"Si2–Si(s)": [2.36], "Br4–Mo(s)": [2.8], "Br4–Si(s)": [2.8]}, "own_bonds_Å": {"Br1–Si2": 2.25, "Si2–Br3": 2.25, "Si2–Br4": 2.45}, "bader_charge_e": -0.41, "bader_charges_e": {"Br1": -0.62, "Si2": 1.34, "Br3": -0.62, "Br4": -0.52}, "work_function_eV": {"clean": 5.07, "with_it": 4.87}, "d_band_centre_of_the_bonded_atoms_when_clean_eV": -0.1, "largest_move_of_a_slab_atom_Å": 1.1, "wavenumbers_cm-1": "31 36 41 73 76 95 106 111 151 276 409 419", "poses_and_their_eV_above_it_on_the_structures_mesh": [["Si to 1 Si; Br to 1 Mo and 1 Si", 0.0], ["Si to 1 Si", 0.08], ["Si to 1 Si", 0.11], ["Br to 1 Mo; Si to 1 Si", 0.23]], "structure_Å": "Br1 0.00 0.00 3.11; Si2 1.65 0.43 1.65; Br3 3.55 0.22 2.83; Br4 1.47 2.86 1.38; Si(s) 1.39 -0.40 -0.55; Mo(s) 2.16 3.74 -1.19; Si(s) -0.99 2.12 0.25"}, "notes_on_the_results": {"doubts": ["It moves an atom of the slab by 1.1 Å, so it doesn't simply lie on the face as that was cut."]}, "run_times": ["a search for a fragment's poses with the learned potential PET-MAD (64 atoms): 214 s on 16 vCPUs (AMD EPYC).", "relaxations with a learned potential, and not DFT (64 atoms): 17 s on one shared H100.", "rev-vdW-DF2 relaxation of a slab, 6 runs (60 to 64 atoms): 35 to 291 s each on 16 vCPUs (AMD EPYC, Intel Xeon).", "rev-vdW-DF2 single point on a slab, with a search for lower electronic states, 4 runs (60 to 64 atoms): 17 to 793 s each on 16 vCPUs (AMD EPYC, Intel Xeon).", "r²SCAN+rVV10 single point on a slab, with a search for lower electronic states, 2 runs (60 to 64 atoms): 61 to 184 s each on 16 vCPUs (AMD EPYC, Intel Xeon).", "optB88-vdW single point on a slab, with a search for lower electronic states, 2 runs (60 to 64 atoms): 84 to 101 s each on 16 vCPUs (Intel Xeon).", "RPBE single point on a slab, with a search for lower electronic states, 2 runs (60 to 64 atoms): 24 to 34 s each on 16 vCPUs (AMD EPYC, Intel Xeon).", "rev-vdW-DF2 force constants of an adsorbate by finite differences in the DFT code (64 atoms): 285 s on 16 vCPUs (Intel Xeon)."]}